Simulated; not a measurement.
{"formula": "Cs3Rb2VF9", "space_group": "P-1", "property": "magnetic ground state among collinear orders", "method": {"name": "r²SCAN+U (U = 1 eV on V)", "program": "dft", "known_error": "On oxides and halides with a U in our tests, it told rightly whether a magnet has a net moment or is an antiferromagnet in 158 of 184, missed measured ordered moments by 0.3 μB on average, and gave an order to 10 of 11 that really have none. Its competing phases and elements may have used any of our builds. Put on one zero, their energies agreed within 0.13 meV per atom in nine of ten, but about one magnetic run in fifty ended in another state."}, "notes": ["The moments are spins alone, and a site's is that within a sphere whose radius is about 0.4 of its atom's shortest bond.", "In our tests on five chlorides and bromides, the gap in r²SCAN with a U was up to 1.5 eV too narrow. We have tested no fluoride, whose gap may be several eV too narrow.", "A U can give moments to a compound with one d electron that really has none, as it does the metal SrVO₃, and VO₂, whose ions really pair.", "With a U, an order of the d orbitals can distort a crystal far more than it really does."], "caution": "Some of these results are doubtful; see the notes after them.", "values": {"magnetic_order": "ferromagnetic", "kind_of_order_is_decided_in_this_method": false, "net_moment_μB_per_formula_unit": 1.0, "magnetisation_T": 0.036, "site_moments_μB": {"V": 0.79}}, "structure": {"cell": {"a": 6.656, "b": 6.857, "c": 8.182, "alpha": 90.26, "beta": 90.76, "gamma": 118.9}, "sites": [["Cs", "1a", 0, 0, 0], ["Cs", "2i", 0.3437, 0.6788, 0.2542], ["Rb", "2i", 0.3271, 0.6657, 0.7828], ["V", "1b", 0, 0, 0.5], ["F", "1c", 0, 0.5, 0], ["F", "1d", 0.5, 0, 0], ["F", "1e", 0.5, 0.5, 0], ["F", "2i", 0.021, 0.8104, 0.65], ["F", "2i", 0.1186, 0.2292, 0.6568], ["F", "2i", 0.2924, 0.0882, 0.4276]], "relaxed_in": "r²SCAN+U (U = 1 eV on V)", "starting_structure": "a calculated one from the Alexandria database"}, "ground_state": {"method": "r²SCAN+U", "program": "dft", "energy_above_hull_meV_per_atom": 33}, "notes_on_the_results": {"notes": ["The lowest orders that were compared lie within 1 meV per magnetic atom of each other, so in this method the crystal would order only below about 10 K, if at all, unless other pairs of spins couple more strongly.", "The crystal's relaxation moved far from the starting structure.", "The crystal's relaxation began in space group P-3m1 with 15 atoms in the primitive cell, and didn't keep that symmetry.", "The magnetic order is undecided, since the lowest states are too close to rank with confidence. One of them has opposed spins and no net moment, and the values are for another.", "This is the lowest state found from nine collinear starts. With the full k-points, and relaxed only where that promised a gain, the best other state, in which the share of V–V pairs that are opposed is all at 6.66 Å, half at 6.86 Å and none at 8.18 Å, lies within 0.1 meV per V of it.", "The electrons with a U may settle in several states, and this is the lowest that a search found in this cell. The orbitals with a U have less symmetry than the starting structure, and the atoms were free to follow."]}}